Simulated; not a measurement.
{"formula": "GdTiO3", "space_group": "Pnma", "property": "a calculation that gave no result", "of": {"calculation": "a core-hole calculation", "settings": {"element": "O", "functional": "hse06"}}, "method": {"name": "a core-hole calculation in HSE06, for the crystal as relaxed in r²SCAN+U (U = 1.4 eV on Ti)", "program": "dft"}, "notes": ["The remaining notes are on the crystal's structure and ground state.", "In our tests on oxides, the gap in r²SCAN with a U missed measured ones by 0.5 eV on average, and was about as often too wide as too narrow.", "r²SCAN+U can choose the wrong magnetic order, or give one to a crystal that really has none."], "caution": "The crystal's structure or ground state is in some doubt; see the notes after the results.", "structure": {"cell": {"a": 5.747, "b": 7.658, "c": 5.39}, "sites": [["Gd", "4c", 0.0733, 0.25, 0.4778], ["Ti", "4a", 0, 0, 0], ["O", "4c", 0.4643, 0.25, 0.6157], ["O", "8d", 0.1921, 0.5551, 0.6933]], "relaxed_in": "r²SCAN+U (U = 1.4 eV on Ti)", "starting_structure": "a calculated one from the Materials Project"}, "ground_state": {"method": "r²SCAN+U", "program": "dft", "energy_above_hull_meV_per_atom": 0, "magnetic_order": "ferrimagnetic"}, "notes_on_the_results": {"notes": ["The electrons did not reach self-consistency.", "The remaining notes are on the crystal's structure and ground state.", "The lowest calculated mixture of competing phases rests on the fitted energy of Ti, with which that metal's compounds are usually off by 0.1 eV for each of its atoms, and seldom by over 0.3. Alloys and other metal-rich compounds of Ti are left out in r²SCAN+U, and one of them might lower the mixture."]}, "run_times": {"this_calculation": ["HSE06 single point (20 atoms, 32 k-points, spin-polarised): 3.4 min on 16 vCPUs (AMD EPYC).", "PBEsol+U DFPT permittivity and Born charges with their ground state (20 atoms, 144 k-points, spin-polarised): 9.1 min on 16 vCPUs (AMD EPYC).", "pydefect, image-charge correction: 1 s on 4 vCPUs (AMD EPYC).", "HSE06 ΔSCF core-level binding energy from a ground state and a core-hole run, with its SCF unconverged (80 atoms, 2×2×2 k-mesh, spin-polarised): 95 min on 32 vCPUs (Intel Xeon).", "Together these used 54 vCPU-hours."]}}